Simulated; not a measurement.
{"formula": "ZrIrAl", "space_group": "Pnma", "property": "Bader charges", "method": {"name": "r²SCAN, with Bader's analysis of the density", "program": "our DFT code", "known_error": "In our tests on over 100 crystals, our DFT code's and VASP's mean charges of an element differed by 0.01 e in the median, and by about 0.3 e at most, in perchlorates, where our DFT code's match a calculation with all the electrons."}, "notes": ["A Bader charge is not an oxidation state: in a salt it's usually smaller, and in an alloy it also counts how the atoms share the space.", "Our own script averages the atoms' charges, and gives any maximum of the density on a bond between two like atoms of a non-metal or metalloid to those atoms.", "Electrons between the atoms, as in an electride, count as an atom's unless the density has a maximum there.", "The values leave out spin–orbit coupling."], "structure": {"cell": {"a": 6.434, "b": 4.274, "c": 7.565}, "sites": [["Zr", "4c", 0.0244, 0.25, 0.1796], ["Ir", "4c", 0.2503, 0.25, 0.8876], ["Al", "4c", 0.1416, 0.25, 0.5622]], "relaxed_in": "r²SCAN", "starting_structure": "a calculated one from the Alexandria database"}, "values": {"mean_charges_e": {"Zr": 1.67, "Ir": -3.44, "Al": 1.77}, "mean_basin_volumes_Å3": {"Zr": 13.7, "Ir": 31.3, "Al": 7.0}}, "ground_state": {"method": "r²SCAN", "program": "our DFT code", "energy_above_hull_meV_per_atom": 0, "magnetic_order": "none"}, "run_times": {"this_property": ["Our DFT code, r²SCAN single point with Bader charges (12 atoms, 420 k-points): 50 s on 4 vCPUs (AMD EPYC)."]}}